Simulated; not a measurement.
{"material": "amorphous Al₈₈Y₆.₄Ni₅.₆", "nominal_atomic_percent": {"Al": 88.0, "Ni": 5.6, "Y": 6.4}, "how_its_cells_were_made": "The learned potential PET-MAD-S 1.6 cooled 6 melts of about 100 atoms (starting temperature 1100 to 1200 K) at 12 to 13 K/ps, with its pressure corrected to DFT's, to 45% of their starting temperature, and then to 300 K in a few ps. VASP, in r²SCAN at one k-point, without spin, then relaxed each glass's atoms and volume at 0 K. So fast a quench leaves more disorder than a real glass has, and the composition may really crystallise or unmix.", "cell": "Number 1 of 6. One cell's values scatter about the glass's.", "atoms_in_the_cell": {"Al": 88, "Ni": 6, "Y": 6}, "structure": {"method": "A learned potential's quench, relaxed in r²SCAN by VASP.", "cubic_cell_side_angstrom": 11.956, "positions_angstrom": {"Al": [[5.72, 10.33, 6.9], [10.3, 5.54, 11.68], [3.56, 2.8, 7.6], [10.82, 10.26, 0.28], [1.84, 10.34, 10.04], [7.22, 2.49, 0.82], [0.72, 10.7, 4.48], [0.42, 3.84, 10.87], [0.28, 4.55, 1.45], [2.95, 9.72, 7.68], [0.94, 6.42, 11.35], [4.28, 2.32, 2.22], [4.28, 8.51, 5.49], [3.14, 0.28, 11.09], [7.08, 9.49, 9.27], [1.79, 7.41, 4.79], [0.09, 4.03, 4.82], [4.68, 2.31, 11.46], [5.58, 6.59, 0.94], [5.61, 7.81, 7.78], [5.78, 4.45, 2.51], [10.53, 8.04, 10.58], [8.08, 5.23, 1.45], [11.26, 6.64, 3.88], [10.18, 2.17, 5.38], [7.36, 8.63, 5.53], [7.3, 5.9, 6.52], [10.11, 9.42, 4.68], [6.85, 0.12, 2.3], [5.66, 10.31, 4.05], [8.19, 9.42, 11.93], [0.95, 1.34, 5.41], [4.52, 9.33, 10.0], [6.12, 4.49, 11.28], [8.28, 1.83, 10.32], [5.32, 4.52, 5.19], [8.54, 6.87, 3.68], [1.12, 8.86, 0.19], [9.05, 0.3, 0.56], [2.46, 2.55, 9.99], [7.55, 2.69, 6.72], [3.31, 11.22, 5.5], [11.8, 1.96, 2.85], [1.48, 6.82, 2.09], [1.15, 7.97, 9.13], [0.36, 9.01, 6.57], [5.94, 7.72, 3.39], [10.12, 4.34, 3.0], [5.65, 9.33, 1.08], [3.82, 6.16, 3.36], [8.54, 7.25, 8.63], [9.95, 7.61, 1.4], [4.87, 5.25, 7.69], [5.9, 2.33, 8.95], [2.22, 3.82, 3.22], [11.44, 10.23, 8.87], [10.17, 2.86, 0.53], [4.37, 11.91, 8.65], [7.3, 0.12, 8.23], [8.13, 9.67, 2.87], [9.19, 9.7, 7.38], [1.33, 11.36, 1.09], [3.43, 7.71, 0.04], [7.97, 4.29, 4.44], [3.55, 2.34, 4.98], [2.57, 4.81, 5.82], [8.91, 1.85, 2.95], [2.28, 5.25, 9.2], [1.75, 0.36, 7.99], [4.3, 11.7, 1.57], [10.38, 11.47, 2.84], [0.17, 6.18, 6.61], [9.2, 11.18, 9.99], [9.71, 1.38, 7.96], [10.06, 3.58, 9.57], [6.38, 2.24, 4.09], [4.84, 6.49, 10.14], [11.87, 9.04, 2.56], [9.69, 7.14, 6.14], [9.7, 4.41, 6.87], [11.1, 11.6, 6.45], [5.41, 1.07, 6.38], [2.31, 0.63, 3.25], [1.76, 2.11, 0.83], [7.56, 4.54, 8.92], [11.42, 5.81, 9.15], [7.74, 6.73, 11.13], [2.87, 7.08, 7.25]], "Ni": [[4.73, 0.52, 3.87], [3.36, 10.06, 0.08], [10.84, 7.92, 8.15], [4.37, 4.03, 9.66], [8.42, 4.14, 11.23], [7.56, 7.73, 1.55]], "Y": [[11.79, 0.85, 10.56], [8.07, 11.76, 5.22], [6.25, 11.7, 11.13], [3.01, 9.31, 2.86], [3.27, 4.76, 0.51], [0.43, 3.21, 7.73]]}}, "density": {"method": "The volume that VASP's r²SCAN gave after the learned potential's quench.", "known_error": "Against 31 measured amorphous metals it was 3% high on average, and its root-mean-square error in a change was 9%.", "g_per_cm3": 3.17}, "resistivity": {"method": "Calculated by the Kubo–Greenwood formula, in r²SCAN without spin, by our plane-wave PAW DFT code, at 500 eV on a shifted 3×3×3 mesh. The formula's delta function is broadened to a half-width of 0.1 eV at 1/e of its height. The conductivity is averaged over the axes. The structure is VASP's relaxed one, with no thermal motion, so the temperature enters only by the Fermi function. Spin–orbit coupling, localisation beyond the cell, and a real sample's impurities, voids and surfaces are left out.", "known_error": "It narrowly missed our bar on 93 measured amorphous metals with under 40% of Mn, Fe and Co. It was about 10% low on average, and the root-mean-square error of the logarithm was 26% (32% among films), against 53% for one constant. By a split made afterwards, the 71 that are based on transition metals give 21% against 28%, with 83% of clearly different pairs in the right order, where our bar is 85%. All ten that measure over 300 µΩ cm came out at 0.4 to 0.7 of that. Only one of the 93 held nitrogen, and none was a boride or phosphide of an early transition metal.", "cautions": ["Some of these results are doubtful; see the notes after them."], "at_300_k_microohm_cm": 66.4, "at_other_broadenings_microohm_cm": {"0.05 eV": 85.6, "0.2 eV": 61.2, "0.4 eV": 60.5}, "notes_on_the_results": {"cautions": ["Halving or doubling the broadening changes it by over a fifth, so it isn't converged.", "Among the 16 checked alloys that were calculated at under 100 µΩ cm, one constant did nearly as well as this method (27% against 24%), and so good a conductor can need a larger cell."]}}, "density_of_states": {"method": "Our sums over the same levels, in r²SCAN without spin, by our plane-wave PAW DFT code, each broadened by exp(−x²/s²) with s = 0.15 eV, and counting both spins.", "known_error": "It wasn't checked against measurements. A measured Sommerfeld coefficient is larger than the bare one, by the electrons' coupling to vibrations and spins.", "at_the_fermi_level_per_ev_and_atom": 0.36}, "run_times": ["r²SCAN ground state and Kubo–Greenwood sums in our DFT code (100 atoms): 76 s on 16 vCPUs (AMD EPYC)."]}